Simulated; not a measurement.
{"formula": "Sr2Pd3GaSi4", "space_group": "P-4m2", "property": "optical response and colour of a metal", "method": {"name": "r²SCAN", "program": "dft", "known_error": "In our tests on 21 metals, its reflectance near 633 nm missed the measured one by 4 percentage points in the median, but by 19 to 28 in copper, TiN and AuAl₂, and in an earlier test by 38 in VN."}, "notes": ["The spectrum is that of independent particles, without local fields or spin–orbit coupling. The free electrons' damping isn't calculated, but taken as 0.1 eV. The transitions between bands are smeared by 0.1 eV, and their lifetimes, which would smooth peaks and dips, are left out.", "A reflectance is a flat surface's at normal incidence, and the colour is that of its mirror reflection in daylight. They and ε are means over polarisations. The film is free-standing and has that mean ε, and the sunlight is AM1.5G. The sphere is far smaller than the wavelength, and a value for a range is a mean over photon energy.", "The lowest plasmon is taken as the first energy at which ε₁ rises through zero with an ε₂ under 2, or under 5 if that zero is sharp. The strongest peak of energy loss can lie far higher. Over 8 eV ε₁ often grazes zero, so the plasmon can be many eV wide, and another zero could have counted. Its energy hasn't been tested against measurement."], "structure": {"cell": {"a": 4.238, "c": 10.369}, "sites": [["Sr", "2g", 0, 0.5, 0.2533], ["Pd", "1a", 0, 0, 0], ["Pd", "2g", 0, 0.5, 0.6208], ["Ga", "1b", 0.5, 0.5, 0], ["Si", "1c", 0.5, 0.5, 0.5], ["Si", "1d", 0, 0, 0.5], ["Si", "2g", 0, 0.5, 0.8622]], "relaxed_in": "r²SCAN", "starting_structure": "a calculated one from the Alexandria database"}, "values": {"unscreened_plasma_energy_of_free_electrons_eV": 4.94, "least_unscreened_plasma_energy_over_polarisations_eV": 3.34, "polarisation_of_plasmon_and_onset": "across c", "lowest_plasmon_eV": 14.73, "interband_onset_eV": null, "reflectance_percent": {"450 nm": 50, "550 nm": 50, "633 nm": 54, "650 nm": 55}, "permittivity_at_633_nm": {"ε1": -4.3, "ε2": 12}, "interband_ε2": {"0.5 eV": 71, "0.75 eV": 41, "1 eV": 26, "1.25 eV": 25, "1.5 eV": 19, "2 eV": 12, "3 eV": 6.5, "5 eV": 7.4}, "plasmonic_quality_−ε1/ε2_at_633_nm": 0.37, "colour_CIELAB": {"L*": 77, "a*": 1, "b*": 2, "C*": 2}, "sunlight_absorbed_by_an_opaque_piece_percent": 38, "daylight_through_a_10_nm_film_percent": 35, "width_of_hyperbolic_range_eV": 0.0, "absorption_of_a_small_sphere_in_water_um2_per_um3": {"400 to 700 nm": 25, "700 to 1350 nm": 5.9}, "mean_interband_ε2_from_800_to_2500_nm": 34}, "ground_state": {"method": "r²SCAN", "program": "dft", "energy_above_hull_meV_per_atom": 20, "magnetic_order": "none"}, "notes_on_the_results": {"notes": ["The free electrons' plasma energy is 4.94 eV (5.6 across c and 3.3 along c). The plasmon is given for light polarised across c, where the crystal conducts best. That polarisation's ε₁ first rises through zero at 3.65 eV, but with an ε₂ of 6.6 that is too damped to count as a plasmon. The lowest zero that is sharp, or has little loss, is the plasmon at 14.73 eV.", "Up to 8 eV, the mean ε₂ of the transitions between bands has a local peak of 8.5 at 4.2 eV. For light polarised across c, the ε₂ of the transitions between bands is already over 1 at 0.3 eV, the lowest energy that is looked at, so no onset is given. A clear window, in which it stays under 1 just above the plasmon, is looked for only where the plasmon lies under 5 eV.", "At 633 nm, depending on the polarisation, it reflects 52% across c and 58% along c, a contrast of 6 points.", "The absorption of a small sphere of it in water has no strong, clear peak between 0.5 and 5 eV, but rises to 60 μm² per μm³ by 5 eV. The sphere's plasmon needs ε₁ near −3.5 and a small ε₂.", "From 2.75 eV to 3.64 eV, ε₁ is negative for one polarisation and positive for another, and that is the widest of several such stretches. But to count as hyperbolic it has to be larger in size than ε₂ in both, and no such range is 0.05 eV wide. Within that stretch it comes nearest at 3.04 eV, where ε is −3.4 + 6.8i across c and 3.0 + 5.9i along c."]}, "run_times": {"this_property": ["r²SCAN single point with independent-particle optics (10 atoms, 300 k-points, 75-point k-mesh for the optics, 134 bands, k·p interpolation between the k-points): 73 s on 4 vCPUs (AMD EPYC)."]}}